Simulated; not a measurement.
{"formula": "TlAlTiO4", "space_group": "Imm2", "property": "band gap", "method": {"name": "HSE06, without phonons or spin–orbit coupling, but for the values that name the coupling", "program": "dft"}, "notes": ["The change that spin–orbit coupling makes to the gap is from HSE06 made self-consistent with it.", "Coordinates of k are in the reciprocal axes of the conventional cell."], "values": {"band_gap_eV": 4.55, "gap_type": "indirect", "valence_top_at": "zone-boundary point k = (0, 0.5, 0.5)", "conduction_bottom_at": "zone-boundary point k = (0, 0, 1)", "least_direct_gap_eV": 4.59, "least_direct_gap_at": "zone-boundary point k = (0, 0, 1)", "band_gap_with_spin_orbit_eV": 4.37, "least_direct_gap_with_spin_orbit_eV": 4.41}, "structure": {"cell": {"a": 5.708, "b": 8.396, "c": 9.946}, "sites": [["Tl", "2a", 0, 0, 0], ["Tl", "2b", 0, 0.5, 0.1586], ["Al", "4d", 0, 0.1939, 0.395], ["Ti", "4d", 0, 0.2845, 0.7393], ["O", "2a", 0, 0, 0.3461], ["O", "2b", 0, 0.5, 0.7422], ["O", "4d", 0, 0.2187, 0.5698], ["O", "8e", 0.2457, 0.2978, 0.3267]], "relaxed_in": "r²SCAN", "starting_structure": "a calculated one, made by putting other elements into a structure from the Materials Project or the Crystallography Open Database and relaxing it with the learned potential PET-OMat"}, "ground_state": {"method": "r²SCAN", "program": "dft", "energy_above_hull_meV_per_atom": 49, "band_gap_eV": 3.58, "band_gap_with_spin_orbit_eV": 3.38, "magnetic_order": "none"}, "notes_on_the_results": {"on_the_method": {"known_error": "In our tests on 35 oxides of early transition metals to which it gave over 4 eV, HSE06's gap was always wider than the measured one, mostly an edge of absorption, by 1.0 eV on average."}}, "run_times": {"this_property": ["HSE06 single point (14 atoms, 32 k-points): 12 s on 16 vCPUs (Intel Xeon).", "HSE06 single point with band energies (14 atoms, 3×3×3 k-mesh, bands at 2 k-points): 11 s on 16 vCPUs (Intel Xeon).", "HSE06+SOC single point with band energies (14 atoms, 3×3×3 k-mesh, bands at 2 k-points): 84 s on 16 vCPUs (Intel Xeon 6975P-C).", "Together these used 29 vCPU-minutes."]}}